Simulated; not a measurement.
{"formula": "Cr2VTe4", "space_group": "C2/m", "property": "surface energy and work function", "of": {"face": "(0 0 1)", "terminations": ["half a plane of Cr, with Te at 1.09 Å beneath it as cut", "half a plane of Cr, with Te at 1.51 Å beneath it as cut"]}, "method": {"name": "r²SCAN on a slab", "program": "dft", "known_error": "In our r²SCAN tests on four faces of Fe and Ni, work functions were 0.25 to 1.0 eV too low, and Fe's mean surface energy matched measurement; other magnets' are untested."}, "notes": ["The slab was started in the crystal's magnetic order, and no other was tried at the face.", "The surface stress is rough: in our test on one face of a metal, it went from 0.8 to 1.9 N/m with the mesh and the thickness.", "The moments are sizes, for each element's outermost atoms, however deep those lie. Each is within a sphere whose radius is about 0.4 of its atom's shortest bond, so a change in that bond at the face changes the value by that alone.", "The cut leaves half of one plane on each side, and a face that ends in a whole plane can have very different values.", "The cut breaks 10.5 Cr–Te (2.71 to 2.86 Å) and 3.5 V–Te (2.79 Å) bonds per nm², for the two new faces together.", "The slab's two sides differ, so its energy and stress are their means, and any pair of numbers is in the order of the terminations.", "The slab is bare and stoichiometric. A learned potential (PET-OMat) chose its cut and starting positions, from which r²SCAN relaxed it, with its middle held. A reconstruction may have been missed, and no other thickness was tried.", "The values leave out spin–orbit coupling.", "The remaining notes are on the crystal's structure and ground state.", "r²SCAN can give a metal moments that are too large, or that the real one lacks, and can choose the wrong order."], "values": {"mean_surface_energy_J_per_m2": 0.74, "work_function_eV": [4.58, 4.16], "mean_tensile_surface_stress_averaged_over_directions_N_per_m": 0.2, "outer_atoms_move_out_from_slab_middle_A": [{"Cr": -0.64}, {"Cr": -0.52}], "moment_within_spheres_of_topmost_atoms_μB": [{"Cr": 3.49, "V": 2.35}, {"Cr": 3.74, "V": 2.29}], "their_moment_within_spheres_in_the_crystal_μB": [{"Cr": 3.32, "V": 2.45}, {"Cr": 3.32, "V": 2.45}]}, "structure": {"cell": {"a": 14.278, "b": 4.004, "c": 6.978, "beta": 118.43}, "sites": [["Cr", "4i", 0.2601, 0, 0.2751], ["V", "2a", 0, 0, 0], ["Te", "4i", 0.1244, 0, 0.4524], ["Te", "4i", 0.368, 0, 0.0286]], "relaxed_in": "r²SCAN", "starting_structure": "a calculated one from the Materials Project", "slab": {"atoms": 28, "thickness_A": 12.3, "surface_cell": {"a": 7.41, "b": 8.01, "gamma": 105.7}}}, "ground_state": {"method": "r²SCAN", "program": "dft", "energy_above_hull_meV_per_atom": 2, "magnetic_order": "ferromagnetic"}, "notes_on_the_results": {"notes": ["Another cut of this face gives 0.72 J/m², as the mean of its two sides.", "The remaining notes are on the crystal's structure and ground state.", "An estimate puts this formula's other structure higher. It rests on a stored DFT result in the DFT code's r²SCAN+rVV10, shifted by a fit to the scale of the DFT code's r²SCAN. Only the shift depends on a structure that a learned potential relaxed."]}, "run_times": {"this_property": ["The learned potential PET-OMat, first guess at the structure, which DFT may not use (7 atoms): 8 s on 4 vCPUs (AMD EPYC).", "The learned potential PET-OMat, screening and relaxations of candidate slabs, 3 runs (at most 96 atoms): from 35 s (1 face) to 2.8 min (16 faces) on 16 vCPUs, summing to 4.1 min.", "r²SCAN relaxation in a fixed cell, 5 runs (spin-polarised, cell with vacuum): from 33 s (14 atoms, 45 k-points, 5 steps) to 3.4 min (28 atoms, 25 k-points, 5 steps) on 16 vCPUs (AMD EPYC), summing to 8.5 min.", "r²SCAN single point, 10 runs (spin-polarised): from 57 s (7 atoms, 1,232 k-points) to 3.6 min (28 atoms, 56 k-points, cell with vacuum) on 16 vCPUs (AMD EPYC), summing to 17 min.", "Together these used 7.8 vCPU-hours.", "These runs were for 5 cuts of its faces together."]}}